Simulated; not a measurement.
{"material": "amorphous Sn₄₉Ga₄₀In₁₁ oxide", "nominal_atomic_percent": {"Ga": 14.57, "In": 4.01, "O": 63.57, "Sn": 17.85}, "how_its_cells_were_made": "The learned potential PET-MAD-S 1.6 cooled 6 melts of about 98 atoms (starting temperature 3200 to 3800 K) at 69 to 84 K/ps, with its pressure corrected to DFT's, to 45% of their starting temperature, and then to 300 K in a few ps. VASP, in r²SCAN+rVV10 without spin, then relaxed each glass's atoms and volume at 0 K. Springs kept the hot anions from pairing. So fast a quench leaves more disorder than a real glass has, and the composition may really crystallise or unmix.", "cell": "Number 6 of 6. One cell's values scatter about the glass's.", "atoms_in_the_cell": {"Ga": 14, "In": 4, "O": 63, "Sn": 18}, "structure": {"method": "A learned potential's quench, last relaxed in r²SCAN+rVV10 by our DFT code.", "cubic_cell_side_angstrom": 10.774, "positions_angstrom": {"Ga": [[8.28, 9.27, 0.7], [0.13, 5.15, 4.56], [2.01, 7.44, 7.78], [10.12, 7.28, 9.74], [5.81, 3.87, 6.73], [4.65, 9.75, 7.66], [10.27, 5.78, 1.92], [0.44, 8.93, 5.27], [10.1, 6.25, 6.89], [0.47, 2.84, 1.93], [1.83, 5.99, 0.39], [8.58, 4.52, 8.99], [8.36, 7.44, 5.09], [4.53, 4.34, 1.4]], "In": [[0.66, 1.15, 5.66], [6.34, 0.89, 2.07], [1.21, 8.95, 1.18], [6.28, 0.47, 5.33]], "O": [[0.34, 4.72, 6.39], [4.72, 6.95, 9.17], [2.85, 9.13, 7.85], [9.28, 5.89, 5.26], [5.27, 9.61, 2.93], [6.94, 7.02, 4.07], [0.12, 10.1, 6.71], [7.99, 0.13, 6.67], [7.31, 5.63, 9.89], [7.83, 9.13, 2.49], [9.94, 1.61, 2.63], [10.19, 4.07, 3.19], [9.87, 2.64, 8.54], [1.51, 2.91, 4.98], [9.69, 10.69, 9.11], [8.79, 3.61, 10.61], [0.43, 8.35, 8.77], [4.94, 9.75, 5.79], [7.73, 0.74, 3.79], [2.27, 2.24, 2.25], [4.0, 3.36, 5.84], [2.05, 6.46, 9.4], [9.44, 8.79, 4.58], [7.45, 2.79, 2.05], [2.74, 0.67, 5.05], [2.64, 10.19, 2.2], [8.54, 8.31, 9.81], [9.48, 2.2, 5.53], [4.99, 3.77, 8.45], [4.48, 6.91, 3.54], [2.98, 2.2, 10.15], [3.37, 4.93, 0.18], [2.15, 3.99, 8.33], [7.78, 4.09, 7.44], [2.13, 5.21, 4.43], [2.52, 7.32, 1.55], [5.63, 5.53, 6.06], [4.33, 3.97, 3.17], [9.9, 5.8, 8.69], [3.13, 6.05, 7.09], [0.75, 4.6, 1.1], [6.42, 9.05, 8.32], [5.91, 5.61, 1.9], [4.91, 0.83, 0.54], [4.9, 1.2, 3.69], [6.43, 2.18, 6.39], [8.61, 7.74, 7.0], [7.89, 0.33, 0.61], [8.53, 5.96, 1.66], [0.22, 1.97, 0.15], [2.29, 8.58, 4.52], [4.62, 0.64, 8.33], [0.13, 7.09, 0.57], [5.69, 3.43, 0.27], [1.45, 1.25, 7.82], [0.39, 10.48, 4.1], [7.21, 3.97, 4.45], [0.75, 7.38, 6.34], [0.39, 6.67, 3.32], [10.07, 9.65, 1.39], [1.82, 10.3, 10.43], [6.44, 8.31, 0.55], [7.31, 1.76, 9.07]], "Sn": [[3.71, 5.28, 8.95], [3.32, 2.44, 4.14], [5.76, 5.29, 4.13], [7.38, 4.51, 0.95], [2.31, 4.36, 6.3], [2.48, 6.88, 3.51], [6.11, 7.89, 2.49], [8.5, 9.5, 7.94], [1.11, 10.19, 8.5], [6.53, 7.43, 9.55], [8.29, 2.15, 7.18], [9.4, 10.35, 3.19], [5.23, 2.02, 9.56], [3.66, 10.03, 4.06], [8.61, 2.77, 3.73], [2.91, 0.84, 0.83], [9.01, 1.57, 10.25], [1.16, 2.59, 9.23]]}}, "density": {"method": "The volume that VASP's r²SCAN+rVV10 gave after the learned potential's quench.", "known_error": "It was 4% from the measured density (root mean square) in 45 oxide glasses and dense films.", "g_per_cm3": 6.08}, "thermal_conductivity": {"method": "Calculated by the harmonic theory of Allen and Feldman, in r²SCAN+rVV10 without spin, by our plane-wave PAW DFT code. That relaxed the cell's atoms again at its volume, to 0.003 eV/Å, and found its force constants by perturbation theory, at 500 eV and Γ. They were interpolated to 4×4×4 wavevectors, with the long-ranged forces of the Born charges. A mode's diffusivity sums its couplings to the others by the heat flux, and we gave that sum's delta function a Gaussian's standard deviation of 1.1 meV, which is four spacings of the lower half of the modes. The modes have Bose–Einstein statistics, and the structure is frozen at every temperature. Anharmonicity, the long free paths of sound waves, any electrons' heat and a film's interfaces are left out.", "known_error": "It usually reads low, and it failed its check on films. For about 55 bulk oxide glasses at room temperature, it gave a median 0.8 of the measured value, and 0.65 to 1.1 for eight in ten. About a quarter of those were measured as diffusivities, which we multiplied by our own heat capacities. For 19 oxide and nitride films the median was 0.8 too, but that range was 0.5 to 1.6, and it predicted the changes between one laboratory's films no better than assuming none. In–Zn and In–Ga–Zn oxides read 0.45 to 0.75, and no oxide of Hf or Zr could be checked. Other temperatures are nearly unchecked, and the cold values can be much lower still, as Si₃N₄'s was at 100 K.", "at_300_k_w_per_m_k": 0.791, "along_x_y_and_z_at_300_k_w_per_m_k": [0.786, 0.758, 0.828], "by_temperature_w_per_m_k": {"100 K": 0.433, "150 K": 0.577, "200 K": 0.675, "250 K": 0.743, "300 K": 0.791, "400 K": 0.849, "500 K": 0.881, "600 K": 0.9}}, "dielectric_response": {"method": "Perturbation theory in r²SCAN+rVV10 by our DFT code, on a shifted 2×2×2 mesh, with the ions' part from the harmonic modes at Γ. One soft mode can dominate that part in a cell.", "known_error": "These weren't themselves checked against measurements. In 356 oxide cells both constants were a median 2% above those of a method in VASP, whose static constant erred by about 25% against measured oxides. That one was 1.6 to 1.8 times too high for five of nine films with much La or Zr, and only 0.4 to 0.6 of the four highest measured constants, those of Nb₂O₅, SrTa₂O₆, LaLuO₃ and a bismuth borate.", "electronic_dielectric_constant": 4.07, "static_dielectric_constant": 14.0, "mean_born_charges_e": {"Ga": 3.04, "In": 3.36, "O": -2.05, "Sn": 4.05}}, "run_times": ["r²SCAN+rVV10 relaxation, perturbation theory with a field and Allen–Feldman sums in our DFT code (99 atoms): 607 s on 16 vCPUs (AMD EPYC)."]}